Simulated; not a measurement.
{"formula": "GdPdH4", "space_group": "Cmcm", "property": "relaxed structure and formation energy", "method": {"name": "r²SCAN", "program": "dft", "known_error": "On compounds other than oxides and halides in our tests, it missed measured formation enthalpies by 0.06 eV per atom and volumes by 1.6% on average. Its competing phases and elements may have used any of our builds. Put on one zero, their energies agreed within 0.13 meV per atom in nine of ten, but about one magnetic run in fifty ended in another state."}, "notes": ["A learned potential took the relaxation's first steps, and DFT finished it. No distortion of lower symmetry was looked for, except any that an order of spins or orbitals brings, so the crystal may be unstable against one.", "The hull is built from a list of measured and predicted phases of these elements, in the same method. Most of those were relaxed by a learned potential and then loosely by DFT, which in a few left the potential's cell as it was.", "In our tests the cohesive energies of 22 transition metals missed by 0.4 eV per atom on average, and a compound carries its elements' errors in proportion.", "The states at the Fermi level are averaged over about 0.1 eV.", "The formation energy leaves out zero-point energy, which matters with so much hydrogen.", "A label such as H1 counts that element's sites, in the structure's order.", "Our list of phases has no other structure of this formula, so none was compared.", "r²SCAN can choose the wrong magnetic order in a metal."], "structure": {"cell": {"a": 3.786, "b": 12.1, "c": 5.011}, "sites": [["Gd", "4c", 0, 0.3607, 0.25], ["Pd", "4c", 0, 0.0956, 0.25], ["H", "4a", 0, 0, 0], ["H", "4c", 0, 0.5863, 0.25], ["H", "8f", 0, 0.1967, 0.5164]], "relaxed_in": "r²SCAN", "before_relaxation": {"source": "a guess, made by putting other elements into another crystal's structure, and relaxing or resizing it with learned potentials", "space_group": "Cmcm", "cell": {"a": 3.801, "b": 12.155, "c": 4.986}, "sites": [["Gd", "4c", 0, 0.3626, 0.25], ["Pd", "4c", 0, 0.098, 0.25], ["H", "4a", 0, 0, 0], ["H", "4c", 0, 0.5883, 0.25], ["H", "8f", 0, 0.1961, 0.5191]]}}, "values": {"formation_energy_eV_per_atom": -0.501, "energy_above_hull_meV_per_atom": 4, "cohesive_energy_eV_per_atom": 3.41, "band_gap_eV": 0.0, "states_at_fermi_level_per_eV_per_atom": 0.14, "unenhanced_sommerfeld_coefficient_mJ_per_K2_per_mol_of_atoms": 0.32, "density_g_per_cm3": 7.75, "volume_Å3_per_atom": 9.57, "magnetic_order": "antiferromagnetic", "kind_of_order_is_decided_in_this_method": true, "net_moment_μB_per_formula_unit": 0.0, "dimensions_of_bonding": 3, "is_polar": false, "nearest_neighbours_Å": {"Pd–H": 1.71, "Gd–H": 2.33}, "neighbours": {"Gd": "13 H at 2.33 to 2.83 Å, 7 Pd (4 at 3.18, 1 at 3.21 and 2 at 3.41 Å) and 2 Gd at 3.79 Å", "Pd": "6 H (2 at 1.71, 2 at 1.81 and 2 at 1.90 Å), 7 Gd (4 at 3.18, 1 at 3.21 and 2 at 3.41 Å) and 2 Pd at 3.41 Å [PdH₆ octahedron, uneven bonds, angles 85 to 95°]", "H1": "2 Pd at 1.71 Å (180° apart) and 4 Gd at 2.83 Å", "H2": "2 Pd at 1.90 Å (173° apart) and 3 Gd (2 at 2.59 and 1 at 2.73 Å)", "H3": "1 Pd at 1.81 Å and 3 Gd (2 at 2.33 and 1 at 2.39 Å)"}, "lowest_mixture_of_other_formulas": [{"formula": "GdH3", "space_group": "P-3c1", "share_of_atoms": 0.444, "formation_energy_eV_per_atom": -0.674, "structure_is_from": "the Materials Project"}, {"formula": "GdPd3H", "space_group": "P6_3/mmc", "share_of_atoms": 0.278, "formation_energy_eV_per_atom": -0.739, "structure_is_by_analogy": true}, {"formula": "H2", "share_of_atoms": 0.278}], "energy_above_that_mixture_meV_per_atom": 4}, "notes_on_the_results": {"notes": ["Through its 13 H, Gd shares faces with 4 Gd and 6 Pd, edges with 4 Gd and 1 Pd, and corners with 6 Gd. Through its 6 H, Pd shares faces with 6 Gd, an edge with 1 Gd, and corners with 4 Pd (Pd–H–Pd 173 to 180°).", "The formation energy is relative to ferromagnetic hcp Gd, fcc Pd (ferromagnetic in r²SCAN, unlike the real metal; the moments lower that metal by about 10 meV per Pd atom) and H₂ molecules.", "The relaxed crystal is itself among the listed phases, one built by analogy with a form of SmPdH₄."]}, "run_times": {"relaxation_and_ground_state": ["The learned potential PET-OMat, first guess at the structure, which DFT may not use (12 atoms): 11 s on 4 vCPUs (AMD EPYC).", "r²SCAN single point, 6 runs (12 atoms, spin-polarised): from 9 s to 23 s (both of those: 270 k-points, light settings) on 4 vCPUs (Intel Xeon), summing to 81 s.", "r²SCAN single point, 11 runs (spin-polarised): from 9 s (12 atoms, 420 k-points, light settings) to 31 s (24 atoms, 192 k-points, light settings) on 16 vCPUs (Intel Xeon), summing to 3.7 min.", "r²SCAN relaxation, 4 runs (spin-polarised): from 20 s (12 atoms, 320 k-points, 7 steps) to 47 s (24 atoms, 375 k-points, 6 steps) on 16 vCPUs (Intel Xeon), summing to 2.3 min.", "r²SCAN single point with band energies (24 atoms, 375 k-points, bands at 309 k-points, spin-polarised): 69 s on 16 vCPUs (Intel Xeon).", "Together these used 2.0 vCPU-hours."]}}